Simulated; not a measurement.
{"fragment": "SiI2CH2CHCH2", "formula": "SiC3H5I2", "face": "IrSi(011)", "about": "Part of a network of reactions for the thermal atomic layer deposition of IrSi on itself. The slab was cut from the crystal at rev-vdW-DF2's lattice (a = 5.556, b = 3.295, c = 6.265 Å), and is 7.4 Å thick, with its lowest 50% of atoms held and Si outermost. In rev-vdW-DF2 it had the lowest surface energy, by only 1 to 3%, of 38 endings of 9 low-index faces that aren't polar, each in its smallest cell, at chemical potentials midway between those of the film's equilibria with its two neighbouring solids. In rev-vdW-DF2's tests of this slab with Cl, CO and an adatom, a finer k-mesh than the energies' moved an energy of adsorption by up to 0.03 eV (1.6%), and more held layers by 0.07 eV (4.1%), where the percentages are of those energies' mean size.", "method": "Plane-wave PAW DFT. rev-vdW-DF2 made the structures and vibrations, from starts that learned potentials proposed, and r²SCAN+rVV10, optB88-vdW and RPBE are single points on those structures. optB88-vdW is close kin to rev-vdW-DF2, so their agreement shows little, and RPBE has no dispersion, so it binds large fragments too weakly. A star marks what is adsorbed. Each fragment is alone in its cell on a clean face, where a film that grows is crowded and rough. Energies are electronic, with no zero-point energy unless they say so. The slab is Ir48Si48, with its lowest 48 atoms held, in a cell of 1.57 nm² by 25 Å, with a dipole correction. Its k-mesh is 2×2 shifted for structures and 2×2 shifted for energies, which are extrapolated from a Gaussian smearing of 0.2 eV. Each energy had a search for lower electronic states. rev-vdW-DF2's also tested for a magnet, and the other methods have spin only where it found one. Free molecules and solids were relaxed in rev-vdW-DF2 too, in cells and meshes of their own, and each method has one cutoff for them and the slab. Atoms count as bonded within 1.22 times the sum of their covalent radii plus 0.1 Å, and hollows of different stacking aren't told apart. Wavenumbers are with the slab held still, so by the reduced mass the stretch of a bond to one of its atoms is too low, by up to about half where that atom is much the lighter.", "search": "The learned potential PET-MAD relaxed 112 starts, which were made by docking it at random sites. It then tried 96 changes to the lowest. Another learned potential relaxed 144 more starts. DFT relaxed 5 of the proposed structures.", "known_errors": ["Against 9 binding energies of H, O and small molecules on Ru, Rh and Ir, derived from measurements, the mean absolute error was 0.33 eV (29% of the mean size) in rev-vdW-DF2, 0.49 (43%) in r²SCAN+rVV10, 0.33 (29%) in optB88-vdW and 0.29 (25%) in RPBE. In rev-vdW-DF2, all of them were too strong. RPBE's error is mostly that of NH₃ and two alkanes, which it binds too weakly or not at all. In rev-vdW-DF2, 7 differences between them of over 0.2 eV (0.61 on average) were 25% off, and 100% had the right sign. So rev-vdW-DF2 missed our pass mark (0.2 eV and 25%, with differences under 50% off and 85% right in sign). Trends between faces are barely tested. No measured case had a halogen, a precursor or a large ligand, or was on Mo or a compound.", "A random 75 early fragments were searched again, about three times as hard and from another seed. In rev-vdW-DF2 that found a state over 0.1 eV lower (3% of a mean formation energy) in 6 of them, by at most 0.8 eV. The larger ones among them had had about 50 to 65 starts on PET-MAD, where later ones have 112."], "first_starts_that_became_something_else_on_PET-MAD": {"SiICH2CHCH2* + I*": 36, "SiCH2CHCH2* + 2 I*": 3, "[I][Si]12([I])[CH2][CH]1[CH2]2*": 1, "SiI2CHCHCH2* + H*": 1, "others": 1}, "formation_energy_eV": {"reaction": "3 CH4(g) + SiH4(g) + 2 HI(g) → SiI2CH2CHCH2* + 6.5 H2(g)", "rev-vdW-DF2": -1.19, "r²SCAN+rVV10": -1.27, "optB88-vdW": -1.18, "RPBE": 0.93, "range": "2.20 eV, 193% of their mean size (0.09 eV without RPBE)", "signs": "differ, but only by RPBE's"}, "in_rev-vdW-DF2": {"bonded": "C to 1 Si (×2); Si to 1 Ir; I to 1 Si", "bonds_to_the_slab_Å": {"C1–Si(s)": [1.95], "C4–Si(s)": [1.97], "Si9–Ir(s)": [2.29], "I10–Si(s)": [2.76]}, "own_bonds_Å": {"C1–C4": 1.57, "C4–C6": 1.54, "C6–Si9": 1.9, "Si9–I10": 2.68, "Si9–I11": 2.53}, "bader_charge_e": -0.74, "bader_charges_e": {"C1": -0.6, "C4": -0.54, "C6": -0.67, "Si9": 1.79, "I10": -0.38, "I11": -0.42}, "work_function_eV": {"clean": 4.95, "with_it": 4.59}, "d_band_centre_of_the_bonded_atoms_when_clean_eV": -2.08, "largest_move_of_a_slab_atom_Å": 0.4, "poses_and_their_eV_above_it_on_the_structures_mesh": [["C to 1 Si (×2); Si to 1 Ir; I to 1 Si", 0.0], ["C to 1 Ir; C to 1 Si; Si to 1 Ir and 1 Si; I to 1 Si (×2)", 0.2], ["C to 1 Ir; C to 1 Si; Si to 1 Ir; I to 1 Si (×2)", 0.23], ["C to 1 Ir; C to 1 Si; Si to 1 Ir; I to 1 Ir", 0.25]], "structure_Å": "C1 0.00 0.00 2.02; H2 -0.57 0.86 2.40; H3 0.85 -0.15 2.70; C4 -0.90 -1.29 2.01; H5 -1.76 -1.12 2.68; C6 -0.12 -2.53 2.50; H7 -0.13 -2.64 3.60; H8 0.94 -2.44 2.18; Si9 -0.64 -4.15 1.65; I10 -2.96 -4.82 2.81; I11 0.79 -5.91 2.79; Si(s) 0.60 0.55 0.24; Si(s) -1.59 -1.68 0.21; Ir(s) -1.04 -4.07 -0.60; Si(s) -3.04 -5.26 0.08"}, "doubts": ["Some of these results are doubtful; see the notes after them."], "notes_on_the_results": {"doubts": ["In DFT 1 of its 5 starts didn't stay whole, and the lowest of those became SiICH2CHCH2* + I*, so this minimum may be a high and short-lived one, whose energy is no guide to how strongly the face binds it."]}, "run_times": ["a search for a fragment's poses with the learned potential PET-MAD (107 atoms): 1,007 s on 16 vCPUs (Intel Xeon).", "relaxations with a learned potential, and not DFT (107 atoms): 27 s on one shared H100.", "rev-vdW-DF2 relaxation of a slab, 6 runs (96 to 107 atoms): 55 to 1,424 s each on 16 vCPUs (AMD EPYC, Intel Xeon).", "rev-vdW-DF2 single point on a slab, with a search for lower electronic states, 3 runs (96 to 107 atoms): 29 to 781 s each on 16 vCPUs (AMD EPYC, Intel Xeon).", "r²SCAN+rVV10 single point on a slab, with a search for lower electronic states, 2 runs (96 to 107 atoms): 116 to 429 s each on 16 vCPUs (AMD EPYC, Intel Xeon).", "optB88-vdW single point on a slab, with a search for lower electronic states, 2 runs (96 to 107 atoms): 31 to 109 s each on 16 vCPUs (AMD EPYC, Intel Xeon).", "RPBE single point on a slab, with a search for lower electronic states, 2 runs (96 to 107 atoms): 21 to 36 s each on 16 vCPUs (AMD EPYC).", "rev-vdW-DF2 force constants of an adsorbate by finite differences in the DFT code, 2 runs (107 atoms): 844 to 864 s each on 16 vCPUs (AMD EPYC)."]}